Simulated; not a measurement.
{"material": "amorphous P₀.₉Al₀.₁O₂.₄ on GaN", "family": "amorphous insulators on GaN and silicon carbide", "design": {"channel": "GaN", "host": "P", "guest": "Al", "share": 0.1, "nitrogen": 0}, "what": "one periodic stack of amorphous P₀.₉Al₀.₁O₂.₄ and GaN(0001), with two interfaces", "formula": "Al3Ga120H18N120O91P31", "method": "Quenched from the melt with the learned potential PET-MAD, and partly relaxed in r²SCAN with the channel's inner planes held. The barriers use this stack's line-up, HSE06 edges for the channel, and dielectric-dependent PBE0 edges for the vibrating glass. The channel is two mirrored halves, whose backs are capped with hydrogen and face each other across a gap.", "check_against_measurements": {"summary": "Barriers for holes were compared with 18 photoemission values from three groups, mostly of simple oxides on GaN. A change of insulator within one group's values was 0.63 eV off, against 1.03 eV for predicting no change, but among the metal oxides alone it was hardly better than predicting no change. Barriers for electrons failed the same check (1.6 eV off, no better than no change), and oxynitrides, the interface's own dipole and the other properties are unchecked.", "properties": {"barrier for holes": {"bar": "missed, with an error in a change of 0.63 eV, where 0.5 was allowed and predicting no change gives 1.03", "least_change_taken_as_resolved": "0.65 eV"}}, "failed": {"barrier for electrons": "an error in a change of 1.63 eV, against a bar of 0.50 and 1.60 for predicting no change"}}, "known_limit": "Against 12 measured cases on GaN and SiC, ten of this method's conduction edges were within about 0.8 eV, as often high as low. MgO's was about 3 eV too low, and that of an oxide of Al and Ti 1.5 eV too high. So a change in the barrier for electrons between insulators was no better than predicting none.", "caveats": ["By our own rule, a cell is partly crystallised if its cations' strongest Bragg peak is over half a perfect crystal's. Glassy ones have 0.15 to 0.4 of it, and some lie between.", "The hybrid's gaps of these glasses can miss those of real films by about 2 eV either way. Silica's is 9.9 eV against a measured 8.9 (Afanas'ev and Stesmans, 2000), and MgO's barriers on GaN are 2.3 eV for holes and 0.1 for electrons, against a measured 1.2 and 2.8 (Supardan and colleagues, 2019)."], "quench_ps": 13.8, "partly_crystallised": false, "strongest_bragg_peak_of_the_cations": 0.263, "barriers_ev": {"electrons": 4.591, "holes": 1.606}, "r2scan_gap_at_one_k_point_ev": 1.248, "largest_force_left_ev_angstrom": 0.102, "structure_from_learned_potential": {"lattice_angstrom": [[9.567, 5.524, 0.0], [-9.567, 5.524, 0.0], [0.0, 0.0, 50.036]], "sites_fractional": [["Ga", 0.9995, 0.4997, 0.5598], ["Ga", 0.1685, 0.833, 0.5593], ["Ga", 0.9991, 0.9951, 0.5606], ["Ga", 0.1663, 0.3336, 0.561], ["Ga", 0.3336, 0.6649, 0.5595], ["Ga", 0.3331, 0.1665, 0.5589], ["Ga", 0.5025, 0.4938, 0.5622], ["Ga", 0.6655, 0.8311, 0.5586], ["Ga", 0.5007, 0.9992, 0.5604], ["Ga", 0.6639, 0.331, 0.5602], ["Ga", 0.8373, 0.6689, 0.5601], ["Ga", 0.8305, 0.1617, 0.5601], ["N", 0.1667, 0.6656, 0.5472], ["N", 0.3356, 0.9995, 0.5477], ["N", 0.1631, 0.1663, 0.5484], ["N", 0.3371, 0.4977, 0.5485], ["N", 0.4971, 0.831, 0.5472], ["N", 0.4986, 0.3305, 0.5467], ["N", 0.6664, 0.6636, 0.5486], ["N", 0.8345, 0.9975, 0.5472], ["N", 0.6664, 0.1659, 0.5476], ["N", 0.8331, 0.4992, 0.5484], ["N", 0.004, 0.8332, 0.5467], ["N", 0.9971, 0.33, 0.5483], ["Ga", 0.1667, 0.6667, 0.5085], ["Ga", 0.3341, 0.9999, 0.5086], ["Ga", 0.1657, 0.1667, 0.509], ["Ga", 0.3345, 0.4994, 0.5092], ["Ga", 0.4992, 0.8331, 0.5084], ["Ga", 0.5, 0.3334, 0.5085], ["Ga", 0.6662, 0.6656, 0.5091], ["Ga", 0.834, 1.0, 0.5086], ["Ga", 0.6666, 0.1667, 0.5088], ["Ga", 0.8333, 0.4999, 0.509], ["Ga", 0.0006, 0.8335, 0.5083], ["Ga", 0.9995, 0.3326, 0.509], ["N", 0.0, 0.5, 0.496], ["N", 0.1667, 0.8333, 0.496], ["N", 0.0, 0.0, 0.496], ["N", 0.1667, 0.3333, 0.496], ["N", 0.3333, 0.6667, 0.496], ["N", 0.3333, 0.1667, 0.496], ["N", 0.5, 0.5, 0.496], ["N", 0.6667, 0.8333, 0.496], ["N", 0.5, 0.0, 0.496], ["N", 0.6667, 0.3333, 0.496], ["N", 0.8333, 0.6667, 0.496], ["N", 0.8333, 0.1667, 0.496], ["Ga", 0.0, 0.5, 0.4569], ["Ga", 0.1667, 0.8333, 0.4569], ["Ga", 0.0, 0.0, 0.4569], ["Ga", 0.1667, 0.3333, 0.4569], ["Ga", 0.3333, 0.6667, 0.4569], ["Ga", 0.3333, 0.1667, 0.4569], ["Ga", 0.5, 0.5, 0.4569], ["Ga", 0.6667, 0.8333, 0.4569], ["Ga", 0.5, 0.0, 0.4569], ["Ga", 0.6667, 0.3333, 0.4569], ["Ga", 0.8333, 0.6667, 0.4569], ["Ga", 0.8333, 0.1667, 0.4569], ["N", 0.1667, 0.6667, 0.4441], ["N", 0.3333, 1.0, 0.4441], ["N", 0.1667, 0.1667, 0.4441], ["N", 0.3333, 0.5, 0.4441], ["N", 0.5, 0.8333, 0.4441], ["N", 0.5, 0.3333, 0.4441], ["N", 0.6667, 0.6667, 0.4441], ["N", 0.8333, 1.0, 0.4441], ["N", 0.6667, 0.1667, 0.4441], ["N", 0.8333, 0.5, 0.4441], ["N", 0.0, 0.8333, 0.4441], ["N", 1.0, 0.3333, 0.4441], ["Ga", 0.1667, 0.6667, 0.405], ["Ga", 0.3333, 1.0, 0.405], ["Ga", 0.1667, 0.1667, 0.405], ["Ga", 0.3333, 0.5, 0.405], ["Ga", 0.5, 0.8333, 0.405], ["Ga", 0.5, 0.3333, 0.405], ["Ga", 0.6667, 0.6667, 0.405], ["Ga", 0.8333, 1.0, 0.405], ["Ga", 0.6667, 0.1667, 0.405], ["Ga", 0.8333, 0.5, 0.405], ["Ga", 0.0, 0.8333, 0.405], ["Ga", 1.0, 0.3333, 0.405], ["N", 0.0, 0.5, 0.3922], ["N", 0.1667, 0.8333, 0.3922], ["N", 0.0, 0.0, 0.3922], ["N", 0.1667, 0.3333, 0.3922], ["N", 0.3333, 0.6667, 0.3922], ["N", 0.3333, 0.1667, 0.3922], ["N", 0.5, 0.5, 0.3922], ["N", 0.6667, 0.8333, 0.3922], ["N", 0.5, 0.0, 0.3922], ["N", 0.6667, 0.3333, 0.3922], ["N", 0.8333, 0.6667, 0.3922], ["N", 0.8333, 0.1667, 0.3922], ["Ga", 0.0, 0.5, 0.3531], ["Ga", 0.1667, 0.8333, 0.3531], ["Ga", 0.0, 0.0, 0.3531], ["Ga", 0.1667, 0.3333, 0.3531], ["Ga", 0.3333, 0.6667, 0.3531], ["Ga", 0.3333, 0.1667, 0.3531], ["Ga", 0.5, 0.5, 0.3531], ["Ga", 0.6667, 0.8333, 0.3531], ["Ga", 0.5, 0.0, 0.3531], ["Ga", 0.6667, 0.3333, 0.3531], ["Ga", 0.8333, 0.6667, 0.3531], ["Ga", 0.8333, 0.1667, 0.3531], ["N", 0.1667, 0.6667, 0.3403], ["N", 0.3333, 1.0, 0.3403], ["N", 0.1667, 0.1667, 0.3403], ["N", 0.3333, 0.5, 0.3403], ["N", 0.5, 0.8333, 0.3403], ["N", 0.5, 0.3333, 0.3403], ["N", 0.6667, 0.6667, 0.3403], ["N", 0.8333, 1.0, 0.3403], ["N", 0.6667, 0.1667, 0.3403], ["N", 0.8333, 0.5, 0.3403], ["N", 0.0, 0.8333, 0.3403], ["N", 1.0, 0.3333, 0.3403], ["H", 0.3333, 1.0, 0.3199], ["H", 0.1667, 0.1667, 0.3199], ["H", 0.3333, 0.5, 0.3199], ["H", 0.5, 0.8333, 0.3199], ["H", 0.6667, 0.6667, 0.3199], ["H", 0.6667, 0.1667, 0.3199], ["H", 0.8333, 0.5, 0.3199], ["H", 0.0, 0.8333, 0.3199], ["H", 1.0, 0.3333, 0.3199], ["Ga", 0.001, 0.4988, 1.0], ["Ga", 0.1676, 0.8239, 0.9981], ["Ga", 0.9914, 0.9879, 0.9994], ["Ga", 0.1639, 0.337, 0.0025], ["Ga", 0.3385, 0.6632, 0.0013], ["Ga", 0.3303, 0.1749, 0.9976], ["Ga", 0.5086, 0.5058, 0.9988], ["Ga", 0.6675, 0.8366, 0.0001], ["Ga", 0.5003, 0.0018, 0.9999], ["Ga", 0.6693, 0.3333, 0.0005], ["Ga", 0.8323, 0.6607, 0.0006], ["Ga", 0.8309, 0.1661, 0.0018], ["N", 0.1713, 0.6629, 0.0132], ["N", 0.3298, 0.0029, 0.0094], ["N", 0.159, 0.1622, 0.011], ["N", 0.34, 0.4969, 0.0138], ["N", 0.5003, 0.8353, 0.0124], ["N", 0.4999, 0.3335, 0.0114], ["N", 0.6704, 0.6724, 0.0132], ["N", 0.8346, 0.0011, 0.0132], ["N", 0.6637, 0.1646, 0.0144], ["N", 0.8336, 0.4957, 0.0141], ["N", 0.0035, 0.8274, 0.0122], ["N", 0.9947, 0.3311, 0.0141], ["Ga", 0.167, 0.666, 0.0518], ["Ga", 0.3326, 0.0004, 0.0506], ["Ga", 0.1655, 0.1655, 0.0513], ["Ga", 0.3353, 0.5, 0.0523], ["Ga", 0.5005, 0.8339, 0.0518], ["Ga", 0.5001, 0.3336, 0.0511], ["Ga", 0.6671, 0.6674, 0.0518], ["Ga", 0.8337, 0.0002, 0.052], ["Ga", 0.6663, 0.1667, 0.0524], ["Ga", 0.8334, 0.4991, 0.0522], ["Ga", 0.0006, 0.8319, 0.0514], ["Ga", 0.9987, 0.3335, 0.0525], ["N", 0.0, 0.5, 0.0647], ["N", 0.1667, 0.8333, 0.0647], ["N", 0.0, 0.0, 0.0647], ["N", 0.1667, 0.3333, 0.0647], ["N", 0.3333, 0.6667, 0.0647], ["N", 0.3333, 0.1667, 0.0647], ["N", 0.5, 0.5, 0.0647], ["N", 0.6667, 0.8333, 0.0647], ["N", 0.5, 0.0, 0.0647], ["N", 0.6667, 0.3333, 0.0647], ["N", 0.8333, 0.6667, 0.0647], ["N", 0.8333, 0.1667, 0.0647], ["Ga", 0.0, 0.5, 0.1038], ["Ga", 0.1667, 0.8333, 0.1038], ["Ga", 0.0, 0.0, 0.1038], ["Ga", 0.1667, 0.3333, 0.1038], ["Ga", 0.3333, 0.6667, 0.1038], ["Ga", 0.3333, 0.1667, 0.1038], ["Ga", 0.5, 0.5, 0.1038], ["Ga", 0.6667, 0.8333, 0.1038], ["Ga", 0.5, 0.0, 0.1038], ["Ga", 0.6667, 0.3333, 0.1038], ["Ga", 0.8333, 0.6667, 0.1038], ["Ga", 0.8333, 0.1667, 0.1038], ["N", 0.1667, 0.6667, 0.1166], ["N", 0.3333, 1.0, 0.1166], ["N", 0.1667, 0.1667, 0.1166], ["N", 0.3333, 0.5, 0.1166], ["N", 0.5, 0.8333, 0.1166], ["N", 0.5, 0.3333, 0.1166], ["N", 0.6667, 0.6667, 0.1166], ["N", 0.8333, 1.0, 0.1166], ["N", 0.6667, 0.1667, 0.1166], ["N", 0.8333, 0.5, 0.1166], ["N", 0.0, 0.8333, 0.1166], ["N", 1.0, 0.3333, 0.1166], ["Ga", 0.1667, 0.6667, 0.1557], ["Ga", 0.3333, 1.0, 0.1557], ["Ga", 0.1667, 0.1667, 0.1557], ["Ga", 0.3333, 0.5, 0.1557], ["Ga", 0.5, 0.8333, 0.1557], ["Ga", 0.5, 0.3333, 0.1557], ["Ga", 0.6667, 0.6667, 0.1557], ["Ga", 0.8333, 1.0, 0.1557], ["Ga", 0.6667, 0.1667, 0.1557], ["Ga", 0.8333, 0.5, 0.1557], ["Ga", 0.0, 0.8333, 0.1557], ["Ga", 1.0, 0.3333, 0.1557], ["N", 0.0, 0.5, 0.1685], ["N", 0.1667, 0.8333, 0.1685], ["N", 0.0, 0.0, 0.1685], ["N", 0.1667, 0.3333, 0.1685], ["N", 0.3333, 0.6667, 0.1685], ["N", 0.3333, 0.1667, 0.1685], ["N", 0.5, 0.5, 0.1685], ["N", 0.6667, 0.8333, 0.1685], ["N", 0.5, 0.0, 0.1685], ["N", 0.6667, 0.3333, 0.1685], ["N", 0.8333, 0.6667, 0.1685], ["N", 0.8333, 0.1667, 0.1685], ["Ga", 0.0, 0.5, 0.2076], ["Ga", 0.1667, 0.8333, 0.2076], ["Ga", 0.0, 0.0, 0.2076], ["Ga", 0.1667, 0.3333, 0.2076], ["Ga", 0.3333, 0.6667, 0.2076], ["Ga", 0.3333, 0.1667, 0.2076], ["Ga", 0.5, 0.5, 0.2076], ["Ga", 0.6667, 0.8333, 0.2076], ["Ga", 0.5, 0.0, 0.2076], ["Ga", 0.6667, 0.3333, 0.2076], ["Ga", 0.8333, 0.6667, 0.2076], ["Ga", 0.8333, 0.1667, 0.2076], ["N", 0.1667, 0.6667, 0.2204], ["N", 0.3333, 1.0, 0.2204], ["N", 0.1667, 0.1667, 0.2204], ["N", 0.3333, 0.5, 0.2204], ["N", 0.5, 0.8333, 0.2204], ["N", 0.5, 0.3333, 0.2204], ["N", 0.6667, 0.6667, 0.2204], ["N", 0.8333, 1.0, 0.2204], ["N", 0.6667, 0.1667, 0.2204], ["N", 0.8333, 0.5, 0.2204], ["N", 0.0, 0.8333, 0.2204], ["N", 1.0, 0.3333, 0.2204], ["H", 0.3333, 1.0, 0.2408], ["H", 0.1667, 0.1667, 0.2408], ["H", 0.3333, 0.5, 0.2408], ["H", 0.5, 0.8333, 0.2408], ["H", 0.6667, 0.6667, 0.2408], ["H", 0.6667, 0.1667, 0.2408], ["H", 0.8333, 0.5, 0.2408], ["H", 0.0, 0.8333, 0.2408], ["H", 1.0, 0.3333, 0.2408], ["P", 0.1666, 0.5067, 0.606], ["O", 0.935, 0.9062, 0.965], ["P", 0.5835, 0.1308, 0.8989], ["O", 0.2959, 0.8971, 0.8416], ["P", 0.5924, 0.4021, 0.6156], ["O", 0.4512, 0.1501, 0.7581], ["O", 0.039, 0.8293, 0.6326], ["P", 0.6087, 0.2644, 0.7605], ["O", 0.5075, 0.8246, 0.8551], ["O", 0.5824, 0.3863, 0.7756], ["O", 0.6322, 0.0628, 0.7255], ["O", 0.3078, 0.6605, 0.6742], ["O", 0.8582, 0.9701, 0.9231], ["P", 0.0832, 0.651, 0.9452], ["O", 0.477, 0.1689, 0.902], ["P", 0.4778, 0.6772, 0.8642], ["P", 0.4159, 0.9471, 0.8192], ["O", 0.8, 0.7439, 0.8374], ["P", 0.8785, 0.8848, 0.8188], ["O", 0.3169, 0.5818, 0.8564], ["O", 0.9225, 0.1278, 0.6477], ["O", 0.7798, 0.9012, 0.8021], ["O", 0.989, 0.5315, 0.9644], ["O", 0.9609, 0.7946, 0.7482], ["O", 0.3794, 0.6466, 0.9649], ["O", 0.8062, 0.8173, 0.6324], ["O", 0.3015, 0.6355, 0.5964], ["O", 0.6543, 0.4737, 0.9236], ["O", 0.1865, 0.587, 0.9332], ["O", 0.5291, 0.9915, 0.5975], ["O", 0.8057, 0.1758, 0.965], ["O", 0.2386, 0.6774, 0.7224], ["P", 0.7841, 0.0373, 0.6582], ["O", 0.4099, 0.0741, 0.8065], ["P", 0.6947, 0.5372, 0.7799], ["O", 0.6455, 0.3272, 0.5962], ["O", 0.2987, 0.2089, 0.7882], ["O", 0.0418, 0.5768, 0.674], ["P", 0.3388, 0.6654, 0.7056], ["O", 0.6562, 0.2896, 0.964], ["Al", 0.8357, 0.4297, 0.7242], ["O", 0.8728, 0.6964, 0.5959], ["O", 0.6931, 0.4955, 0.6351], ["P", 0.6607, 0.6034, 0.8335], ["O", 0.2107, 0.1846, 0.913], ["O", 0.4069, 0.8392, 0.8017], ["O", 0.8374, 0.594, 0.7148], ["O", 0.0704, 0.2003, 0.9459], ["O", 0.0876, 0.4484, 0.8814], ["O", 0.9933, 0.869, 0.805], ["O", 0.7813, 0.7942, 0.7172], ["P", 0.8079, 0.8717, 0.947], ["O", 0.5237, 0.9642, 0.8915], ["P", 0.3111, 0.1651, 0.6248], ["O", 0.0645, 0.8172, 0.8632], ["O", 0.7242, 0.1054, 0.6782], ["O", 0.6504, 0.8515, 0.5948], ["Al", 0.0632, 0.8279, 0.7777], ["P", 0.6774, 0.5664, 0.9459], ["O", 0.4638, 0.6558, 0.7094], ["O", 0.6541, 0.4784, 0.8437], ["O", 0.2966, 0.012, 0.6347], ["O", 0.2241, 0.767, 0.6422], ["P", 0.1678, 0.6249, 0.6584], ["P", 0.2564, 0.5248, 0.9509], ["O", 0.7444, 0.9887, 0.8613], ["O", 0.9531, 0.4985, 0.7503], ["O", 0.6576, 0.3349, 0.7331], ["P", 0.3351, 0.1036, 0.7814], ["O", 0.8348, 0.5561, 0.7879], ["P", 0.6058, 0.9934, 0.8634], ["O", 0.2066, 0.1867, 0.6378], ["P", 0.9105, 0.8244, 0.614], ["P", 0.2273, 0.2584, 0.9397], ["O", 0.8595, 0.0628, 0.7147], ["P", 0.8687, 0.9389, 0.7003], ["P", 0.66, 0.9851, 0.6058], ["O", 0.7, 0.2351, 0.7765], ["O", 0.304, 0.1428, 0.5945], ["O", 0.295, 0.4268, 0.9341], ["O", 0.0226, 0.678, 0.9217], ["O", 0.2011, 0.8387, 0.5962], ["O", 0.9884, 0.9584, 0.5965], ["O", 0.0873, 0.6863, 0.783], ["O", 0.6577, 0.9736, 0.6372], ["O", 0.6832, 0.1655, 0.874], ["O", 0.74, 0.7252, 0.934], ["P", 0.98, 0.5309, 0.7802], ["O", 0.9831, 0.1397, 0.881], ["O", 0.2263, 0.9629, 0.7704], ["P", 0.9095, 0.1047, 0.8541], ["O", 0.7057, 0.6202, 0.7534], ["O", 0.7612, 0.9065, 0.6763], ["O", 0.0358, 0.5096, 0.5966], ["O", 0.1229, 0.6304, 0.8429], ["O", 0.5153, 0.4616, 0.598], ["O", 0.7926, 0.5943, 0.9666], ["O", 0.6407, 0.6001, 0.8007], ["P", 0.1876, 0.8648, 0.6252], ["O", 0.1828, 0.7827, 0.9624], ["O", 0.5378, 0.0279, 0.9631], ["O", 0.0087, 0.9673, 0.6944], ["O", 0.9211, 0.2128, 0.8363], ["O", 0.9833, 0.4303, 0.798], ["O", 0.5197, 0.6604, 0.8907], ["O", 0.6862, 0.1629, 0.9237], ["O", 0.1677, 0.5172, 0.6375], ["O", 0.1624, 0.372, 0.5977], ["O", 0.4675, 0.2689, 0.6318], ["Al", 0.0181, 0.1126, 0.9132], ["O", 0.5452, 0.5339, 0.9628], ["P", 0.8317, 0.7019, 0.7325], ["P", 0.1687, 0.7785, 0.8576], ["P", 0.7598, 0.1326, 0.7098], ["O", 0.553, 0.0353, 0.8371], ["O", 0.9533, 0.9973, 0.8416], ["O", 0.1526, 0.4272, 0.9716], ["O", 0.6943, 0.877, 0.9637], ["P", 0.1797, 0.576, 0.8675], ["O", 0.3103, 0.2394, 0.9619], ["P", 0.6694, 0.1647, 0.955], ["O", 0.8566, 0.2918, 0.7108], ["O", 0.7926, 0.1169, 0.5964], ["O", 0.5384, 0.6328, 0.8396], ["O", 0.2351, 0.729, 0.8812]]}, "structure_after_r2scan": {"lattice_angstrom": [[9.567, 5.524, 0.0], [-9.567, 5.524, 0.0], [0.0, 0.0, 50.036]], "sites_fractional": [["Ga", 0.0002, 0.5004, 0.5603], ["Ga", 0.1689, 0.8333, 0.5592], ["Ga", 0.9993, 0.996, 0.561], ["Ga", 0.1668, 0.3341, 0.5613], ["Ga", 0.3336, 0.6652, 0.5597], ["Ga", 0.3323, 0.1668, 0.5595], ["Ga", 0.5023, 0.4943, 0.5624], ["Ga", 0.6655, 0.8326, 0.5594], ["Ga", 0.5011, 0.0002, 0.5606], ["Ga", 0.6647, 0.3326, 0.5606], ["Ga", 0.8376, 0.6706, 0.5609], ["Ga", 0.8313, 0.1632, 0.56], ["N", 0.1671, 0.666, 0.5472], ["N", 0.336, 0.0007, 0.5479], ["N", 0.1631, 0.1667, 0.5485], ["N", 0.3372, 0.4982, 0.5485], ["N", 0.4974, 0.8317, 0.5474], ["N", 0.4987, 0.3306, 0.5471], ["N", 0.6665, 0.665, 0.549], ["N", 0.8346, 0.9981, 0.5474], ["N", 0.6667, 0.1675, 0.5477], ["N", 0.8343, 0.5013, 0.5487], ["N", 0.0041, 0.8339, 0.547], ["N", 0.9981, 0.3312, 0.5483], ["Ga", 0.1667, 0.6666, 0.5085], ["Ga", 0.3342, 0.0003, 0.5088], ["Ga", 0.1656, 0.1668, 0.5092], ["Ga", 0.3345, 0.4995, 0.5093], ["Ga", 0.4993, 0.8332, 0.5086], ["Ga", 0.5, 0.3334, 0.5087], ["Ga", 0.6662, 0.6659, 0.5094], ["Ga", 0.834, 1.0, 0.5087], ["Ga", 0.6666, 0.1671, 0.5089], ["Ga", 0.8336, 0.5004, 0.5092], ["Ga", 0.0005, 0.8336, 0.5085], ["Ga", 0.9997, 0.3328, 0.5091], ["N", 0.0, 0.5, 0.496], ["N", 0.1667, 0.8333, 0.496], ["N", 0.0, 0.0, 0.496], ["N", 0.1667, 0.3333, 0.496], ["N", 0.3333, 0.6667, 0.496], ["N", 0.3333, 0.1667, 0.496], ["N", 0.5, 0.5, 0.496], ["N", 0.6667, 0.8333, 0.496], ["N", 0.5, 0.0, 0.496], ["N", 0.6667, 0.3333, 0.496], ["N", 0.8333, 0.6667, 0.496], ["N", 0.8333, 0.1667, 0.496], ["Ga", 0.0, 0.5, 0.4569], ["Ga", 0.1667, 0.8333, 0.4569], ["Ga", 0.0, 0.0, 0.4569], ["Ga", 0.1667, 0.3333, 0.4569], ["Ga", 0.3333, 0.6667, 0.4569], ["Ga", 0.3333, 0.1667, 0.4569], ["Ga", 0.5, 0.5, 0.4569], ["Ga", 0.6667, 0.8333, 0.4569], ["Ga", 0.5, 0.0, 0.4569], ["Ga", 0.6667, 0.3333, 0.4569], ["Ga", 0.8333, 0.6667, 0.4569], ["Ga", 0.8333, 0.1667, 0.4569], ["N", 0.1667, 0.6667, 0.4441], ["N", 0.3333, 1.0, 0.4441], ["N", 0.1667, 0.1667, 0.4441], ["N", 0.3333, 0.5, 0.4441], ["N", 0.5, 0.8333, 0.4441], ["N", 0.5, 0.3333, 0.4441], ["N", 0.6667, 0.6667, 0.4441], ["N", 0.8333, 1.0, 0.4441], ["N", 0.6667, 0.1667, 0.4441], ["N", 0.8333, 0.5, 0.4441], ["N", 0.0, 0.8333, 0.4441], ["N", 1.0, 0.3333, 0.4441], ["Ga", 0.1667, 0.6667, 0.405], ["Ga", 0.3333, 1.0, 0.405], ["Ga", 0.1667, 0.1667, 0.405], ["Ga", 0.3333, 0.5, 0.405], ["Ga", 0.5, 0.8333, 0.405], ["Ga", 0.5, 0.3333, 0.405], ["Ga", 0.6667, 0.6667, 0.405], ["Ga", 0.8333, 1.0, 0.405], ["Ga", 0.6667, 0.1667, 0.405], ["Ga", 0.8333, 0.5, 0.405], ["Ga", 0.0, 0.8333, 0.405], ["Ga", 1.0, 0.3333, 0.405], ["N", 0.0, 0.5, 0.3922], ["N", 0.1667, 0.8333, 0.3922], ["N", 0.0, 0.0, 0.3922], ["N", 0.1667, 0.3333, 0.3922], ["N", 0.3333, 0.6667, 0.3922], ["N", 0.3333, 0.1667, 0.3922], ["N", 0.5, 0.5, 0.3922], ["N", 0.6667, 0.8333, 0.3922], ["N", 0.5, 0.0, 0.3922], ["N", 0.6667, 0.3333, 0.3922], ["N", 0.8333, 0.6667, 0.3922], ["N", 0.8333, 0.1667, 0.3922], ["Ga", 0.0, 0.5, 0.3531], ["Ga", 0.1667, 0.8333, 0.3531], ["Ga", 0.0, 0.0, 0.3531], ["Ga", 0.1667, 0.3333, 0.3531], ["Ga", 0.3333, 0.6667, 0.3531], ["Ga", 0.3333, 0.1667, 0.3531], ["Ga", 0.5, 0.5, 0.3531], ["Ga", 0.6667, 0.8333, 0.3531], ["Ga", 0.5, 0.0, 0.3531], ["Ga", 0.6667, 0.3333, 0.3531], ["Ga", 0.8333, 0.6667, 0.3531], ["Ga", 0.8333, 0.1667, 0.3531], ["N", 0.1667, 0.6667, 0.3403], ["N", 0.3333, 1.0, 0.3403], ["N", 0.1667, 0.1667, 0.3403], ["N", 0.3333, 0.5, 0.3403], ["N", 0.5, 0.8333, 0.3403], ["N", 0.5, 0.3333, 0.3403], ["N", 0.6667, 0.6667, 0.3403], ["N", 0.8333, 1.0, 0.3403], ["N", 0.6667, 0.1667, 0.3403], ["N", 0.8333, 0.5, 0.3403], ["N", 0.0, 0.8333, 0.3403], ["N", 1.0, 0.3333, 0.3403], ["H", 0.3333, 1.0, 0.3199], ["H", 0.1667, 0.1667, 0.3199], ["H", 0.3333, 0.5, 0.3199], ["H", 0.5, 0.8333, 0.3199], ["H", 0.6667, 0.6667, 0.3199], ["H", 0.6667, 0.1667, 0.3199], ["H", 0.8333, 0.5, 0.3199], ["H", 0.0, 0.8333, 0.3199], ["H", 1.0, 0.3333, 0.3199], ["Ga", 0.0018, 0.5003, 0.0002], ["Ga", 0.1682, 0.8254, 0.9982], ["Ga", 0.9912, 0.9885, 0.9994], ["Ga", 0.1641, 0.3383, 0.0022], ["Ga", 0.3385, 0.6645, 0.0011], ["Ga", 0.3305, 0.1769, 0.9974], ["Ga", 0.5083, 0.5071, 0.9989], ["Ga", 0.668, 0.8374, 0.9999], ["Ga", 0.5009, 0.003, 0.9999], ["Ga", 0.6697, 0.3345, 0.0007], ["Ga", 0.8319, 0.661, 0.0005], ["Ga", 0.8312, 0.1673, 0.0018], ["N", 0.1721, 0.6645, 0.0134], ["N", 0.3305, 0.0043, 0.0096], ["N", 0.159, 0.1634, 0.0109], ["N", 0.3399, 0.4982, 0.0137], ["N", 0.501, 0.8363, 0.0123], ["N", 0.5002, 0.3349, 0.0115], ["N", 0.6708, 0.6735, 0.0133], ["N", 0.8347, 0.002, 0.0132], ["N", 0.6642, 0.1657, 0.0145], ["N", 0.8342, 0.4969, 0.0142], ["N", 0.0034, 0.8281, 0.0122], ["N", 0.9953, 0.3322, 0.0141], ["Ga", 0.1671, 0.6662, 0.0519], ["Ga", 0.3326, 0.0008, 0.0505], ["Ga", 0.1654, 0.1656, 0.0512], ["Ga", 0.3352, 0.5002, 0.0522], ["Ga", 0.5005, 0.834, 0.0516], ["Ga", 0.5001, 0.3338, 0.0511], ["Ga", 0.6672, 0.6676, 0.0518], ["Ga", 0.8336, 0.0003, 0.0519], ["Ga", 0.6664, 0.1668, 0.0525], ["Ga", 0.8335, 0.4993, 0.0522], ["Ga", 0.0005, 0.8319, 0.0514], ["Ga", 0.9987, 0.3336, 0.0524], ["N", 0.0, 0.5, 0.0647], ["N", 0.1667, 0.8333, 0.0647], ["N", 0.0, 0.0, 0.0647], ["N", 0.1667, 0.3333, 0.0647], ["N", 0.3333, 0.6667, 0.0647], ["N", 0.3333, 0.1667, 0.0647], ["N", 0.5, 0.5, 0.0647], ["N", 0.6667, 0.8333, 0.0647], ["N", 0.5, 0.0, 0.0647], ["N", 0.6667, 0.3333, 0.0647], ["N", 0.8333, 0.6667, 0.0647], ["N", 0.8333, 0.1667, 0.0647], ["Ga", 0.0, 0.5, 0.1038], ["Ga", 0.1667, 0.8333, 0.1038], ["Ga", 0.0, 0.0, 0.1038], ["Ga", 0.1667, 0.3333, 0.1038], ["Ga", 0.3333, 0.6667, 0.1038], ["Ga", 0.3333, 0.1667, 0.1038], ["Ga", 0.5, 0.5, 0.1038], ["Ga", 0.6667, 0.8333, 0.1038], ["Ga", 0.5, 0.0, 0.1038], ["Ga", 0.6667, 0.3333, 0.1038], ["Ga", 0.8333, 0.6667, 0.1038], ["Ga", 0.8333, 0.1667, 0.1038], ["N", 0.1667, 0.6667, 0.1166], ["N", 0.3333, 1.0, 0.1166], ["N", 0.1667, 0.1667, 0.1166], ["N", 0.3333, 0.5, 0.1166], ["N", 0.5, 0.8333, 0.1166], ["N", 0.5, 0.3333, 0.1166], ["N", 0.6667, 0.6667, 0.1166], ["N", 0.8333, 1.0, 0.1166], ["N", 0.6667, 0.1667, 0.1166], ["N", 0.8333, 0.5, 0.1166], ["N", 0.0, 0.8333, 0.1166], ["N", 1.0, 0.3333, 0.1166], ["Ga", 0.1667, 0.6667, 0.1557], ["Ga", 0.3333, 1.0, 0.1557], ["Ga", 0.1667, 0.1667, 0.1557], ["Ga", 0.3333, 0.5, 0.1557], ["Ga", 0.5, 0.8333, 0.1557], ["Ga", 0.5, 0.3333, 0.1557], ["Ga", 0.6667, 0.6667, 0.1557], ["Ga", 0.8333, 1.0, 0.1557], ["Ga", 0.6667, 0.1667, 0.1557], ["Ga", 0.8333, 0.5, 0.1557], ["Ga", 0.0, 0.8333, 0.1557], ["Ga", 1.0, 0.3333, 0.1557], ["N", 0.0, 0.5, 0.1685], ["N", 0.1667, 0.8333, 0.1685], ["N", 0.0, 0.0, 0.1685], ["N", 0.1667, 0.3333, 0.1685], ["N", 0.3333, 0.6667, 0.1685], ["N", 0.3333, 0.1667, 0.1685], ["N", 0.5, 0.5, 0.1685], ["N", 0.6667, 0.8333, 0.1685], ["N", 0.5, 0.0, 0.1685], ["N", 0.6667, 0.3333, 0.1685], ["N", 0.8333, 0.6667, 0.1685], ["N", 0.8333, 0.1667, 0.1685], ["Ga", 0.0, 0.5, 0.2076], ["Ga", 0.1667, 0.8333, 0.2076], ["Ga", 0.0, 0.0, 0.2076], ["Ga", 0.1667, 0.3333, 0.2076], ["Ga", 0.3333, 0.6667, 0.2076], ["Ga", 0.3333, 0.1667, 0.2076], ["Ga", 0.5, 0.5, 0.2076], ["Ga", 0.6667, 0.8333, 0.2076], ["Ga", 0.5, 0.0, 0.2076], ["Ga", 0.6667, 0.3333, 0.2076], ["Ga", 0.8333, 0.6667, 0.2076], ["Ga", 0.8333, 0.1667, 0.2076], ["N", 0.1667, 0.6667, 0.2204], ["N", 0.3333, 1.0, 0.2204], ["N", 0.1667, 0.1667, 0.2204], ["N", 0.3333, 0.5, 0.2204], ["N", 0.5, 0.8333, 0.2204], ["N", 0.5, 0.3333, 0.2204], ["N", 0.6667, 0.6667, 0.2204], ["N", 0.8333, 1.0, 0.2204], ["N", 0.6667, 0.1667, 0.2204], ["N", 0.8333, 0.5, 0.2204], ["N", 0.0, 0.8333, 0.2204], ["N", 1.0, 0.3333, 0.2204], ["H", 0.3333, 1.0, 0.2408], ["H", 0.1667, 0.1667, 0.2408], ["H", 0.3333, 0.5, 0.2408], ["H", 0.5, 0.8333, 0.2408], ["H", 0.6667, 0.6667, 0.2408], ["H", 0.6667, 0.1667, 0.2408], ["H", 0.8333, 0.5, 0.2408], ["H", 0.0, 0.8333, 0.2408], ["H", 1.0, 0.3333, 0.2408], ["P", 0.1688, 0.5069, 0.6063], ["O", 0.9329, 0.9038, 0.9653], ["P", 0.5771, 0.1441, 0.9003], ["O", 0.2925, 0.9506, 0.8447], ["P", 0.592, 0.4055, 0.6161], ["O", 0.43, 0.1899, 0.7595], ["O", 0.0393, 0.8324, 0.6327], ["P", 0.5895, 0.2976, 0.7621], ["O", 0.5225, 0.8595, 0.8519], ["O", 0.5713, 0.4191, 0.7792], ["O", 0.5942, 0.0911, 0.7204], ["O", 0.2916, 0.6578, 0.6763], ["O", 0.8608, 0.9718, 0.9231], ["P", 0.0813, 0.6542, 0.9454], ["O", 0.4673, 0.1718, 0.9078], ["P", 0.4597, 0.709, 0.8635], ["P", 0.4024, 0.9872, 0.8207], ["O", 0.779, 0.7898, 0.8403], ["P", 0.8748, 0.92, 0.8197], ["O", 0.3029, 0.6333, 0.8525], ["O", 0.9252, 0.159, 0.647], ["O", 0.7889, 0.9434, 0.8007], ["O", 0.9878, 0.5361, 0.965], ["O", 0.9454, 0.8259, 0.7508], ["O", 0.3757, 0.6507, 0.9646], ["O", 0.8113, 0.8285, 0.6343], ["O", 0.3034, 0.6357, 0.5965], ["O", 0.6438, 0.4709, 0.9241], ["O", 0.1812, 0.5887, 0.9332], ["O", 0.5302, 0.9971, 0.5976], ["O", 0.8064, 0.178, 0.9651], ["O", 0.2149, 0.7137, 0.7206], ["P", 0.7894, 0.0671, 0.6583], ["O", 0.4009, 0.1156, 0.8077], ["P", 0.6848, 0.5714, 0.7818], ["O", 0.6551, 0.3399, 0.5967], ["O", 0.2758, 0.2397, 0.7912], ["O", 0.0256, 0.573, 0.6709], ["P", 0.325, 0.7018, 0.7073], ["O", 0.6568, 0.2915, 0.9645], ["Al", 0.8169, 0.4578, 0.7257], ["O", 0.8645, 0.7004, 0.5968], ["O", 0.6853, 0.4991, 0.6364], ["P", 0.655, 0.6388, 0.8353], ["O", 0.2109, 0.1894, 0.9128], ["O", 0.3787, 0.8716, 0.8038], ["O", 0.8269, 0.627, 0.7169], ["O", 0.0708, 0.2018, 0.9464], ["O", 0.0808, 0.4946, 0.8803], ["O", 0.9815, 0.8827, 0.8087], ["O", 0.7696, 0.8261, 0.7191], ["P", 0.8082, 0.8721, 0.9467], ["O", 0.5241, 0.9837, 0.8902], ["P", 0.3121, 0.1642, 0.6254], ["O", 0.0718, 0.8808, 0.8702], ["O", 0.7243, 0.1366, 0.6764], ["O", 0.6535, 0.8589, 0.5956], ["Al", 0.0513, 0.8544, 0.7795], ["P", 0.6716, 0.567, 0.946], ["O", 0.4591, 0.7172, 0.7141], ["O", 0.6692, 0.5226, 0.8443], ["O", 0.2991, 0.0109, 0.634], ["O", 0.2225, 0.7667, 0.642], ["P", 0.1595, 0.6223, 0.6583], ["P", 0.2536, 0.5284, 0.9506], ["O", 0.7503, 0.0357, 0.8594], ["O", 0.9355, 0.5165, 0.7516], ["O", 0.6398, 0.3729, 0.7353], ["P", 0.317, 0.1393, 0.7835], ["O", 0.8262, 0.591, 0.7884], ["P", 0.6057, 0.0266, 0.8619], ["O", 0.2127, 0.1858, 0.6403], ["P", 0.9094, 0.8301, 0.615], ["P", 0.2275, 0.2626, 0.9395], ["O", 0.8234, 0.0855, 0.7178], ["P", 0.8597, 0.9772, 0.7044], ["P", 0.6625, 0.9932, 0.606], ["O", 0.6768, 0.2567, 0.7765], ["O", 0.2972, 0.1464, 0.595], ["O", 0.2918, 0.4304, 0.9338], ["O", 0.0167, 0.6821, 0.9229], ["O", 0.1971, 0.836, 0.596], ["O", 0.9872, 0.9625, 0.5971], ["O", 0.079, 0.714, 0.782], ["O", 0.6628, 0.9882, 0.6374], ["O", 0.6712, 0.196, 0.8747], ["O", 0.7398, 0.7254, 0.9337], ["P", 0.9687, 0.5593, 0.781], ["O", 0.9787, 0.162, 0.8831], ["O", 0.2111, 0.9965, 0.7731], ["P", 0.9182, 0.1459, 0.855], ["O", 0.6906, 0.65, 0.7549], ["O", 0.772, 0.9429, 0.6772], ["O", 0.0378, 0.5096, 0.597], ["O", 0.1057, 0.6874, 0.845], ["O", 0.5113, 0.4601, 0.5983], ["O", 0.7842, 0.59, 0.967], ["O", 0.6354, 0.6392, 0.8026], ["P", 0.1862, 0.8637, 0.625], ["O", 0.1831, 0.7848, 0.9627], ["O", 0.5396, 0.0303, 0.9633], ["O", 0.0063, 0.0204, 0.7029], ["O", 0.9475, 0.2664, 0.8393], ["O", 0.9708, 0.4637, 0.8002], ["O", 0.4761, 0.6915, 0.8917], ["O", 0.6864, 0.1689, 0.9238], ["O", 0.1716, 0.5183, 0.6378], ["O", 0.1645, 0.372, 0.5981], ["O", 0.4704, 0.2657, 0.6312], ["Al", 0.0186, 0.1168, 0.9131], ["O", 0.5418, 0.5409, 0.963], ["P", 0.8189, 0.7337, 0.7345], ["P", 0.1657, 0.8339, 0.8612], ["P", 0.7326, 0.1596, 0.7085], ["O", 0.5466, 0.0697, 0.8368], ["O", 0.957, 0.0374, 0.8413], ["O", 0.152, 0.4306, 0.9717], ["O", 0.6944, 0.8769, 0.9635], ["P", 0.1693, 0.6239, 0.8666], ["O", 0.3111, 0.2462, 0.962], ["P", 0.6704, 0.1675, 0.955], ["O", 0.8293, 0.3178, 0.711], ["O", 0.7943, 0.1243, 0.5963], ["O", 0.517, 0.6374, 0.8434], ["O", 0.2341, 0.7743, 0.8823]]}, "definitions": "The barrier for holes is the channel's valence edge less the insulator's, and that for electrons is the insulator's conduction edge less the channel's. By our own rule, the glass's valence edge passes over one filled level for every 20 anions, which in oxides usually puts it 0.2 to 0.7 eV under the highest, and with nitrogen can put it further. Its conduction edge passes over up to as many empty levels that are spread over fewer than ten atoms.", "run_times": ["r²SCAN and HSE06 on the channel's crystal (4 atoms): 11 s on 16 vCPUs (Intel Xeon).", "melt, quench and vibrations of the glass with PET-MAD, 6 runs (109 atoms): 1,980 to 2,245 s each on 4 vCPUs (AMD EPYC).", "r²SCAN relaxation of the glass in the DFT code, 6 runs (109 atoms): 402 to 866 s each on 16 vCPUs (AMD EPYC, Intel Xeon).", "levels of the glass in the DFT code, once with HSE06 and twice with dielectric-dependent PBE0, 6 runs (109 atoms): 242 to 1,075 s each on 16 vCPUs (AMD EPYC, Intel Xeon).", "melt and quench of the insulator on the channel with PET-MAD, 10 runs (293 atoms): 911 to 1,901 s each on 16 vCPUs (AMD EPYC, Intel Xeon).", "r²SCAN relaxation of the stack in the DFT code, 10 runs (383 atoms): 719 to 1,563 s each on 16 vCPUs (AMD EPYC, Intel Xeon)."]}